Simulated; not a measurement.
{"material": "amorphous SiO₂/largely crystalline HfO₂ with an oxide layer of Tl, at 3.6×10¹⁴ cations/cm²", "family": "thinner and thicker dipole layers between amorphous silica and largely crystalline hafnia", "design": {"dopant": "Tl", "codopant": null, "share": 50, "cations": 4}, "added_cations_1e14_per_cm2": {"Tl": 3.63}, "method": "Learned potentials made this structure. NEP89 quenched the two films, and PET-MAD relaxed them, and then, with every mass set to 25 u, melted the middle of the stack at 5000 K, held it at 3200 K for 4.5 ps, cooled it to 1400 K in 9 ps and then to 100 K, and relaxed it. r²SCAN at 500 eV (PAW, Γ point, dipole correction) then relaxed it for up to 12 steps, towards 0.12 eV/Å. Atoms tagged 0 stayed where the potentials put them, and those tagged 2 moved as one body. The undoped stacks' and crystalline oxides' values were calculated beforehand in the DFT code, with the same PAW files. A threshold shift is the vacuum step of a blank, which is the same stack with a layer of HfO₂, less this stack's. The blank's layer has as many cations as this one. What HSE06 adds to the blank is taken from a blank with eight. No cell was tested for whether bonds still join the silica to the hafnia.", "check_against_measurements": "At this dose the method failed its check. With La, Al and Y, mean shifts from the blank were 0.165 V off, where predicting no shift gives 0.166, though the three came out in the measured order. From the stack with no layer, which wasn't the check's zero, they were 0.05 V off. The measured values were interpolated or scaled from other doses, and the other elements and quantities are unchecked at this one. No measured shift was compared for Tl.", "limits": "There is no silicon channel, gate metal or fixed charge, and the layer was put at the interface by hand. The potentials have no explicit long-range electrostatics. PET-MAD's energies favour large dipoles more than r²SCAN's do, so it probably exaggerates differences between layers. The slab's free faces can set its gap. The melt's height is fixed by an assumed volume for each oxide, which the added thickness mostly repeats.", "note": "This is one small glass. Its step scatters from glass to glass by 0.6 to 1.2 V, depending on the layer, so only the mean of many is a prediction. A state's shares are as the DFT code divides it among the atoms, and another division would give other shares.", "zero_of_the_shifts": "The blank only adds HfO₂ to HfO₂, which should shift nothing, yet its vacuum step lies 0.21 ± 0.05 V from that of the stack with no layer, for an unknown cause. So the zero of these shifts is unsure by about that much, and those from the blank were mostly more negative than the measured ones.", "threshold_shift_of_all_cells_V": {"mean": -0.675, "standard_error": 0.078, "cells": 127, "mean_from_the_stack_with_no_layer": -0.463}, "r2SCAN": {"vacuum_step_hafnia_less_silica_eV": -0.738, "slab_gap_eV": 3.149, "highest_filled_state_shares": {"O": 0.94, "Si": 0.0, "Hf": 0.05, "Tl": 0.0}, "lowest_empty_state_shares": {"O": 0.27, "Si": 0.01, "Hf": 0.02, "Tl": 0.7}, "threshold_shift_V": -0.069, "largest_force_left_eV_per_angstrom": 0.101, "dopants": {"Tl": {"effective_coordination_number": 4.16, "oxygen_bond_angstrom": 2.798, "share_of_its_oxygens_on_Si": 0.67, "share_of_its_oxygens_on_Hf": 0.61}}, "Si_O_Si_bridges": 44, "oxygens_on_one_Si": 9, "O_O_bonds": 0}, "HSE06_on_that_structure": {"vacuum_step_hafnia_less_silica_eV": -0.775, "slab_gap_eV": 4.085}, "structure_from_the_learned_potentials": {"cell_angstrom": [10.5, 10.5, 28.0], "elements": "O Si Si O O Si Si O O Si O O Si O O O O O Si O O O O O O O O O Si O O Si O O O Si Si O O O Si O O O Si O O Si O O Si Si Si O Si O O O O Si O O Si Si Si O Si Si O O O O Hf Hf O Hf Hf O O O Hf Hf O O O O O O O O O O Hf O O O Hf Hf Hf O O O O O O Hf O Hf O O O O O O O O O Hf Hf Hf O O O Hf O O O Hf O O Hf Hf Hf O O Hf O O Hf O O Hf O Hf O O Tl Tl Tl Tl", "tags": "100010111110100100110000101010101110111100001000010111000110101000100110121112112212122212122221121221112221121211222221211111121211212222111122111111", "positions_angstrom": [[0.071, 0.192, 9.897], [2.773, 7.508, 6.178], [5.548, 6.995, 6.982], [3.584, 1.217, 7.923], [0.684, 3.069, 10.625], [3.217, 6.475, 8.688], [10.426, 4.521, 10.558], [10.445, 9.328, 13.669], [2.348, 1.24, 10.248], [1.462, 9.555, 13.095], [8.045, 2.602, 9.329], [2.497, 7.604, 7.777], [3.686, 9.75, 15.524], [8.548, 8.969, 6.02], [0.393, 4.509, 6.756], [8.102, 9.915, 12.436], [6.854, 7.806, 7.494], [10.115, 5.268, 9.119], [3.524, 1.853, 9.418], [2.627, 9.748, 14.232], [9.142, 8.653, 8.59], [6.147, 5.694, 6.22], [2.276, 0.732, 5.79], [8.913, 0.657, 7.557], [9.749, 1.387, 11.745], [10.33, 0.14, 5.412], [8.252, 8.21, 14.617], [8.212, 4.478, 7.464], [8.846, 9.538, 13.845], [4.796, 1.503, 5.64], [8.917, 4.279, 11.223], [2.027, 4.667, 6.71], [2.906, 6.768, 10.257], [8.36, 0.112, 14.958], [5.153, 1.763, 9.891], [0.05, 9.358, 9.01], [5.268, 3.428, 9.568], [1.795, 8.149, 12.272], [3.946, 0.714, 16.236], [2.71, 5.906, 16.304], [6.69, 4.342, 6.921], [7.545, 0.778, 5.296], [4.416, 7.71, 6.025], [2.776, 3.269, 6.3], [8.326, 0.704, 11.458], [5.593, 3.934, 8.063], [2.401, 5.958, 5.742], [9.656, 5.201, 7.572], [9.346, 6.672, 6.961], [7.366, 2.025, 11.819], [8.824, 0.057, 6.025], [0.76, 1.294, 10.943], [1.48, 7.213, 10.954], [0.705, 8.16, 9.912], [1.202, 10.078, 6.118], [2.55, 5.073, 8.198], [4.798, 6.534, 8.342], [0.708, 5.784, 11.333], [3.645, 3.502, 9.703], [6.364, 1.635, 6.053], [6.306, 4.089, 10.633], [6.475, 1.238, 7.636], [7.73, 3.272, 10.798], [3.366, 1.736, 6.407], [7.773, 1.135, 8.619], [0.888, 9.844, 7.708], [4.131, 5.538, 15.637], [8.456, 7.984, 7.286], [6.737, 3.186, 5.808], [1.472, 0.431, 12.257], [7.79, 0.209, 9.974], [1.851, 8.677, 5.524], [4.468, 0.743, 18.183], [4.523, 2.182, 22.278], [3.06, 8.757, 16.641], [7.525, 1.644, 18.926], [9.601, 3.995, 16.835], [2.772, 1.034, 22.702], [10.403, 9.353, 16.439], [4.747, 6.373, 18.257], [2.77, 10.099, 21.174], [6.275, 10.098, 21.173], [6.37, 4.746, 19.032], [4.522, 3.435, 20.696], [2.209, 7.452, 18.742], [6.274, 8.725, 22.643], [9.773, 8.724, 22.654], [8.033, 8.687, 20.691], [5.402, 6.614, 15.672], [2.77, 6.286, 22.703], [7.634, 7.665, 17.08], [4.522, 0.71, 20.887], [9.77, 4.844, 21.179], [8.022, 5.963, 20.883], [6.273, 1.033, 22.701], [2.95, 10.011, 19.034], [6.492, 5.956, 17.293], [4.522, 7.432, 22.275], [1.33, 5.842, 17.848], [1.014, 8.686, 20.691], [8.025, 3.437, 20.694], [10.408, 7.419, 18.055], [0.999, 0.901, 17.658], [5.422, 9.296, 17.511], [1.021, 0.714, 20.886], [2.769, 4.846, 21.181], [4.521, 5.96, 20.888], [0.927, 9.253, 18.382], [6.208, 0.201, 19.249], [6.274, 3.474, 22.649], [9.672, 2.452, 15.585], [8.024, 0.713, 20.883], [7.752, 4.657, 16.47], [5.812, 2.369, 18.128], [1.021, 3.435, 20.699], [2.768, 8.726, 22.643], [6.272, 6.285, 22.702], [8.024, 2.18, 22.276], [6.272, 4.847, 21.178], [4.513, 4.02, 18.583], [4.523, 8.685, 20.691], [7.695, 0.458, 17.235], [2.626, 4.703, 19.056], [6.826, 9.372, 16.101], [5.21, 9.466, 14.87], [9.808, 10.086, 19.09], [9.334, 2.313, 18.18], [8.024, 7.432, 22.274], [10.376, 5.787, 16.055], [9.768, 3.472, 22.652], [9.662, 0.806, 16.669], [9.513, 7.556, 16.304], [1.019, 7.433, 22.275], [3.242, 2.289, 18.606], [9.769, 6.281, 22.703], [9.772, 10.094, 21.176], [9.772, 1.029, 22.704], [1.02, 5.961, 20.887], [4.004, 8.147, 18.472], [10.263, 4.682, 18.752], [1.221, 3.712, 16.98], [1.25, 2.686, 18.63], [2.772, 3.475, 22.654], [1.021, 2.18, 22.281], [3.987, 5.036, 14.116], [4.866, 4.365, 16.598], [4.681, 0.83, 12.538], [1.59, 4.267, 14.117], [5.472, 6.599, 12.948], [6.434, 2.755, 15.236]]}, "structure_after_r2SCAN": {"cell_angstrom": [10.5, 10.5, 28.0], "elements": "O Si Si O O Si Si O O Si O O Si O O O O O Si O O O O O O O O O Si O O Si O O O Si Si O O O Si O O O Si O O Si O O Si Si Si O Si O O O O Si O O Si Si Si O Si Si O O O O Hf Hf O Hf Hf O O O Hf Hf O O O O O O O O O O Hf O O O Hf Hf Hf O O O O O O Hf O Hf O O O O O O O O O Hf Hf Hf O O O Hf O O O Hf O O Hf Hf Hf O O Hf O O Hf O O Hf O Hf O O Tl Tl Tl Tl", "tags": "100010111110100100110000101010101110111100001000010111000110101000100110121112112212122212122221121221112221121211222221211111121211212222111122111111", "positions_angstrom": [[0.024, 0.201, 9.86], [2.773, 7.508, 6.178], [5.548, 6.995, 6.982], [3.584, 1.217, 7.923], [0.622, 3.049, 10.61], [3.217, 6.475, 8.688], [10.388, 4.51, 10.555], [10.243, 9.289, 13.547], [2.296, 1.254, 10.228], [1.276, 9.516, 13.034], [8.047, 2.6, 9.325], [2.497, 7.604, 7.777], [3.44, 9.664, 15.458], [8.548, 8.969, 6.02], [0.393, 4.509, 6.756], [7.937, 9.896, 12.359], [6.854, 7.806, 7.494], [10.115, 5.268, 9.119], [3.499, 1.856, 9.424], [2.399, 9.718, 14.183], [9.142, 8.653, 8.59], [6.147, 5.694, 6.22], [2.276, 0.732, 5.79], [8.913, 0.657, 7.557], [9.669, 1.369, 11.71], [10.33, 0.14, 5.412], [8.03, 8.109, 14.471], [8.212, 4.478, 7.464], [8.638, 9.454, 13.764], [4.796, 1.503, 5.64], [8.883, 4.283, 11.214], [2.027, 4.667, 6.71], [2.882, 6.756, 10.255], [8.105, 0.008, 14.87], [5.121, 1.754, 9.888], [0.05, 9.358, 9.01], [5.251, 3.409, 9.561], [1.694, 8.114, 12.254], [3.685, 0.639, 16.138], [2.344, 5.795, 16.171], [6.69, 4.342, 6.921], [7.545, 0.778, 5.296], [4.416, 7.71, 6.025], [2.776, 3.269, 6.3], [8.234, 0.704, 11.44], [5.593, 3.934, 8.063], [2.401, 5.958, 5.742], [9.656, 5.201, 7.572], [9.346, 6.672, 6.961], [7.302, 2.035, 11.798], [8.824, 0.057, 6.025], [0.691, 1.291, 10.921], [1.436, 7.181, 10.935], [0.703, 8.146, 9.882], [1.202, 10.078, 6.118], [2.55, 5.073, 8.198], [4.798, 6.534, 8.342], [0.676, 5.762, 11.321], [3.627, 3.504, 9.686], [6.364, 1.635, 6.053], [6.284, 4.097, 10.604], [6.475, 1.238, 7.636], [7.698, 3.273, 10.789], [3.366, 1.736, 6.407], [7.773, 1.135, 8.619], [0.888, 9.844, 7.708], [3.755, 5.413, 15.491], [8.456, 7.984, 7.286], [6.737, 3.186, 5.808], [1.372, 0.392, 12.203], [7.732, 0.202, 9.947], [1.851, 8.677, 5.524], [4.136, 0.653, 18.094], [4.166, 2.084, 22.145], [2.776, 8.662, 16.536], [7.192, 1.545, 18.81], [9.234, 3.893, 16.724], [2.415, 0.935, 22.569], [10.08, 9.238, 16.324], [4.4, 6.269, 18.101], [2.413, 10.001, 21.042], [5.918, 9.999, 21.04], [6.013, 4.663, 18.896], [4.166, 3.336, 20.563], [1.876, 7.362, 18.607], [5.918, 8.627, 22.51], [9.416, 8.626, 22.521], [7.677, 8.588, 20.558], [5.036, 6.477, 15.517], [2.414, 6.188, 22.57], [7.302, 7.536, 16.919], [4.166, 0.612, 20.754], [9.413, 4.746, 21.046], [7.665, 5.864, 20.75], [5.917, 0.934, 22.568], [2.609, 9.918, 18.909], [6.131, 5.853, 17.143], [4.165, 7.334, 22.142], [0.989, 5.743, 17.73], [0.658, 8.588, 20.558], [7.668, 3.338, 20.561], [10.068, 7.316, 17.936], [0.681, 0.799, 17.53], [5.108, 9.193, 17.4], [0.665, 0.615, 20.753], [2.412, 4.747, 21.048], [4.164, 5.861, 20.755], [0.585, 9.155, 18.261], [5.869, 0.112, 19.127], [5.917, 3.376, 22.516], [9.353, 2.355, 15.486], [7.668, 0.615, 20.75], [7.371, 4.511, 16.352], [5.478, 2.278, 18.014], [0.665, 3.337, 20.566], [2.412, 8.627, 22.51], [5.916, 6.186, 22.569], [7.668, 2.082, 22.144], [5.916, 4.748, 21.045], [4.16, 3.921, 18.45], [4.167, 8.586, 20.558], [7.352, 0.373, 17.118], [2.274, 4.608, 18.93], [6.538, 9.279, 16.027], [4.946, 9.367, 14.768], [9.456, 10.011, 18.949], [9.002, 2.216, 18.07], [7.667, 7.334, 22.141], [10.026, 5.663, 15.931], [9.411, 3.374, 22.52], [9.342, 0.702, 16.562], [9.194, 7.436, 16.182], [0.662, 7.335, 22.143], [2.896, 2.198, 18.48], [9.412, 6.182, 22.571], [9.416, 9.996, 21.044], [9.416, 0.931, 22.571], [0.663, 5.863, 20.755], [3.675, 8.04, 18.37], [9.917, 4.589, 18.625], [0.867, 3.602, 16.866], [0.903, 2.579, 18.513], [2.416, 3.377, 22.521], [0.665, 2.081, 22.148], [3.6, 4.908, 13.976], [4.483, 4.24, 16.455], [4.527, 0.487, 12.451], [1.241, 3.936, 14.133], [4.9, 6.616, 12.834], [6.043, 2.643, 15.127]]}, "run_times": ["melt and quench of 2 cells with the learned potential PET-MAD, 64 runs (150 atoms): 1,851 to 4,333 s each on 4 vCPUs (AMD EPYC, Intel Xeon).", "r²SCAN relaxation, 127 runs (150 atoms): 107 to 1,980 s each on 16 vCPUs (AMD EPYC, Intel Xeon).", "HSE06 single point, 4 runs (150 atoms): 478 to 861 s each on 16 vCPUs (AMD EPYC, Intel Xeon)."]}